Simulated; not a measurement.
{"material": "amorphous AlLuO₃ on InAs", "family": "amorphous insulators on silicon, germanium and other cubic channels", "design": {"channel": "InAs", "host": "Al", "guest": "Lu", "share": 0.5, "nitrogen": 0}, "what": "one cell of amorphous AlLuO₃", "formula": "Al22Lu22O66", "method": "Quenched from the melt with the learned potential PET-MAD, which also gave the vibrations, and relaxed with its cell in r²SCAN (our DFT code). The gap with vibrations is from one snapshot, so its difference from the gap at rest is noisy. A gap is at Γ. It passes over one filled level for every 20 anions, and up to as many empty ones that are spread over fewer than ten atoms. The optical permittivity is from r²SCAN in VASP.", "check_against_measurements": {"summary": "This method failed its check, against internal photoemission from one group on 12 channels and photoemission from seven groups on silicon. Between channels, a change in the insulator's conduction edge over the channel's valence edge was 0.68 eV off (root mean square), where 0.5 was allowed and predicting no change gives 0.70. A change of insulator was 0.69 eV off for electrons, against 0.64, and 0.87 for holes, against 0.92. Without silica, both were about twice as far off as predicting no change. Against internal photoemission, the conduction edges of insulators other than silica lay 0.5 eV too low on silicon, on average, and 0.5 eV too high on germanium. Barriers for holes were 0.7 eV too high on average, and Al₂O₃'s and HfO₂'s on silicon 0.9 to 2.3 eV too high. Nine of the alloy channels weren't compared, SiGe among them. The channel's gap, which the barrier for electrons subtracts, is unchecked, as are the density, the permittivity and the bonds.", "properties": {}}, "caveats": ["By our own rule, a cell is partly crystallised if its cations' strongest Bragg peak is over half a perfect crystal's. Glassy ones have 0.15 to 0.4 of it, and some lie between.", "The hybrid's gaps of these glasses can miss those of real films by about 2 eV either way. Silica's is 9.9 eV against a measured 8.9 (Afanas'ev and Stesmans, 2000)."], "quench_ps": 13.8, "partly_crystallised": false, "density_g_cm3": 6.291, "optical_permittivity_zz": 3.128, "gap_ev": {"r2scan": 4.054, "hse06": 5.171, "dielectric_dependent_pbe0": 6.574, "dielectric_dependent_pbe0_with_vibrations": 6.313}, "cations": {"Al": {"anions_around": 4.318, "median_bond_angstrom": 1.786}, "Lu": {"anions_around": 6.136, "median_bond_angstrom": 2.244}}, "largest_force_left_ev_angstrom": 0.022, "structure_from_learned_potential": {"lattice_angstrom": [[11.364, 0.0, 0.0], [0.0, 11.364, 0.0], [0.0, 0.0, 11.364]], "sites_fractional": [["O", 0.3603, 0.9783, 0.1571], ["O", 0.1032, 0.2294, 0.0799], ["O", 0.15, 0.1156, 0.7696], ["Lu", 0.6264, 0.3109, 0.1393], ["O", 0.574, 0.9934, 0.5869], ["Al", 0.7649, 0.08, 0.3049], ["O", 0.0619, 0.0414, 0.5314], ["O", 0.8218, 0.5788, 0.6933], ["O", 0.5556, 0.4688, 0.2796], ["Lu", 0.3252, 0.2021, 0.7145], ["O", 0.3844, 0.827, 0.5245], ["Al", 0.49, 0.6093, 0.2371], ["O", 0.9056, 0.3472, 0.437], ["O", 0.0673, 0.858, 0.9432], ["Al", 0.0327, 0.0859, 0.6719], ["O", 0.8205, 0.8034, 0.6431], ["Al", 0.5494, 0.0817, 0.7105], ["Lu", 0.8212, 0.4066, 0.5962], ["Al", 0.0003, 0.1205, 0.1355], ["Al", 0.198, 0.5751, 0.2923], ["Al", 0.6419, 0.7851, 0.3262], ["O", 0.463, 0.6414, 0.0905], ["O", 0.4217, 0.2972, 0.179], ["Al", 0.4114, 0.3969, 0.2913], ["O", 0.0385, 0.97, 0.1653], ["O", 0.0167, 0.6867, 0.5938], ["O", 0.9235, 0.7493, 0.1453], ["O", 0.4908, 0.7498, 0.3006], ["O", 0.1552, 0.2084, 0.3959], ["O", 0.6742, 0.6337, 0.9543], ["O", 0.1699, 0.4148, 0.8277], ["Al", 0.0897, 0.1486, 0.9239], ["O", 0.1821, 0.9465, 0.3596], ["O", 0.282, 0.6174, 0.7027], ["O", 0.2166, 0.5791, 0.9787], ["O", 0.1589, 0.8629, 0.6855], ["Lu", 0.8418, 0.1897, 0.8218], ["Lu", 0.9837, 0.8349, 0.7633], ["Lu", 0.5101, 0.4071, 0.5568], ["O", 0.4194, 0.613, 0.8832], ["Lu", 0.7184, 0.7053, 0.7833], ["O", 0.4589, 0.9824, 0.3637], ["O", 0.5275, 0.1285, 0.0437], ["O", 0.1487, 0.464, 0.3983], ["O", 0.8487, 0.7879, 0.8906], ["Lu", 0.2653, 0.941, 0.8129], ["O", 0.3702, 0.3513, 0.4324], ["Al", 0.2149, 0.3381, 0.4628], ["Lu", 0.3549, 0.1848, 0.0428], ["O", 0.6485, 0.1615, 0.2523], ["O", 0.7398, 0.3163, 0.7356], ["O", 0.3882, 0.2644, 0.8812], ["O", 0.3179, 0.0758, 0.5453], ["Lu", 0.963, 0.1797, 0.4391], ["Al", 0.1942, 0.0675, 0.4539], ["O", 0.5098, 0.23, 0.6654], ["Lu", 0.0843, 0.4094, 0.0038], ["Al", 0.9761, 0.5835, 0.7052], ["Al", 0.5368, 0.5692, 0.9728], ["O", 0.2021, 0.3113, 0.6161], ["O", 0.0624, 0.6416, 0.8181], ["O", 0.5431, 0.7246, 0.7045], ["Lu", 0.9635, 0.4746, 0.3277], ["Lu", 0.2085, 0.7294, 0.5692], ["O", 0.5194, 0.4669, 0.7348], ["Lu", 0.2053, 0.9189, 0.073], ["O", 0.4122, 0.034, 0.7618], ["O", 0.9011, 0.1396, 0.2514], ["O", 0.6982, 0.9296, 0.3036], ["Lu", 0.5437, 0.013, 0.1981], ["Al", 0.3326, 0.6851, 0.0102], ["O", 0.0123, 0.2766, 0.8658], ["O", 0.4515, 0.589, 0.5487], ["Al", 0.6588, 0.0907, 0.9745], ["O", 0.7257, 0.2327, 0.981], ["O", 0.3467, 0.5387, 0.2681], ["O", 0.8471, 0.5866, 0.4273], ["Al", 0.8781, 0.7105, 0.522], ["Al", 0.7088, 0.5174, 0.3457], ["Lu", 0.8873, 0.9058, 0.0285], ["Al", 0.5103, 0.7317, 0.5513], ["Al", 0.2034, 0.5639, 0.8231], ["Al", 0.0787, 0.3318, 0.7202], ["O", 0.1762, 0.7092, 0.3742], ["O", 0.9229, 0.0151, 0.7509], ["O", 0.2216, 0.0691, 0.9636], ["Lu", 0.5746, 0.3214, 0.8384], ["Al", 0.4355, 0.9799, 0.5134], ["O", 0.967, 0.2253, 0.6481], ["O", 0.6714, 0.4418, 0.4796], ["Lu", 0.0592, 0.6787, 0.0243], ["O", 0.7992, 0.0908, 0.4549], ["O", 0.7916, 0.4535, 0.2232], ["O", 0.8944, 0.8306, 0.4234], ["O", 0.3131, 0.8226, 0.9428], ["Al", 0.441, 0.6022, 0.7261], ["Lu", 0.0332, 0.835, 0.3033], ["O", 0.0031, 0.4468, 0.6552], ["O", 0.6424, 0.7699, 0.479], ["O", 0.9427, 0.5273, 0.0039], ["Lu", 0.746, 0.9292, 0.5246], ["O", 0.6589, 0.085, 0.8185], ["O", 0.229, 0.7446, 0.1469], ["Lu", 0.332, 0.8503, 0.3056], ["Lu", 0.7981, 0.6047, 0.0933], ["O", 0.6817, 0.6529, 0.2556], ["O", 0.5704, 0.4236, 0.9997], ["O", 0.9532, 0.0879, 0.9861], ["O", 0.7107, 0.9752, 0.0598], ["O", 0.0892, 0.5346, 0.1865]]}, "structure_after_r2scan": {"lattice_angstrom": [[11.079, -0.292, -0.093], [-0.292, 11.577, -0.252], [-0.093, -0.252, 11.329]], "sites_fractional": [["O", 0.3792, 0.8664, 0.1433], ["O", 0.0963, 0.2381, 0.0829], ["O", 0.1486, 0.1084, 0.7775], ["Lu", 0.6361, 0.3163, 0.1525], ["O", 0.5837, 0.0048, 0.5797], ["Al", 0.7543, 0.0736, 0.2982], ["O", 0.0717, 0.0427, 0.5207], ["O", 0.8316, 0.5625, 0.7046], ["O", 0.554, 0.4709, 0.2913], ["Lu", 0.33, 0.1968, 0.7041], ["O", 0.3891, 0.8316, 0.5241], ["Al", 0.4922, 0.6055, 0.2433], ["O", 0.9045, 0.3384, 0.443], ["O", 0.063, 0.8845, 0.941], ["Al", 0.0375, 0.0824, 0.6633], ["O", 0.8235, 0.7823, 0.646], ["Al", 0.5545, 0.0915, 0.7042], ["Lu", 0.827, 0.3957, 0.6068], ["Al", 0.988, 0.129, 0.1324], ["Al", 0.1958, 0.5583, 0.3113], ["Al", 0.6474, 0.787, 0.3292], ["O", 0.4483, 0.6451, 0.1002], ["O", 0.4303, 0.2963, 0.1815], ["Al", 0.4089, 0.3952, 0.2953], ["O", 0.0175, 0.9804, 0.1628], ["O", 0.0199, 0.6809, 0.5923], ["O", 0.9078, 0.7539, 0.1365], ["O", 0.49, 0.7335, 0.3299], ["O", 0.1578, 0.2091, 0.3915], ["O", 0.66, 0.6458, 0.9584], ["O", 0.1792, 0.4335, 0.8404], ["Al", 0.0902, 0.1565, 0.9304], ["O", 0.1899, 0.9562, 0.3253], ["O", 0.2868, 0.6194, 0.697], ["O", 0.2124, 0.5996, 0.0008], ["O", 0.163, 0.8705, 0.6847], ["Lu", 0.8467, 0.1801, 0.8158], ["Lu", 0.9863, 0.8341, 0.7584], ["Lu", 0.5189, 0.4115, 0.5574], ["O", 0.4076, 0.5905, 0.8719], ["Lu", 0.7179, 0.6836, 0.7812], ["O", 0.4553, 0.9759, 0.3494], ["O", 0.4902, 0.0897, 0.0266], ["O", 0.1466, 0.4597, 0.4185], ["O", 0.8583, 0.7744, 0.889], ["Lu", 0.2652, 0.9469, 0.8248], ["O", 0.3707, 0.3515, 0.4355], ["Al", 0.2144, 0.3377, 0.4709], ["Lu", 0.3612, 0.2116, 0.0266], ["O", 0.6394, 0.1508, 0.2384], ["O", 0.7505, 0.3103, 0.7476], ["O", 0.401, 0.2782, 0.8685], ["O", 0.3282, 0.0793, 0.5307], ["Lu", 0.963, 0.1762, 0.438], ["Al", 0.2011, 0.0699, 0.4354], ["O", 0.5191, 0.2376, 0.6644], ["Lu", 0.0866, 0.4281, 0.0152], ["Al", 0.99, 0.581, 0.7056], ["Al", 0.519, 0.5748, 0.9796], ["O", 0.2073, 0.3088, 0.6235], ["O", 0.0805, 0.6534, 0.815], ["O", 0.5465, 0.7332, 0.7023], ["Lu", 0.9567, 0.4613, 0.3312], ["Lu", 0.2126, 0.7293, 0.5768], ["O", 0.5541, 0.4881, 0.7324], ["Lu", 0.1963, 0.9363, 0.0889], ["O", 0.4139, 0.0401, 0.7569], ["O", 0.8902, 0.1504, 0.2483], ["O", 0.6961, 0.9208, 0.273], ["Lu", 0.5371, 0.9867, 0.1766], ["Al", 0.3156, 0.7248, 0.0583], ["O", 0.0222, 0.2792, 0.8672], ["O", 0.4624, 0.5885, 0.5455], ["Al", 0.6365, 0.0905, 0.9657], ["O", 0.6935, 0.2368, 0.985], ["O", 0.3432, 0.5296, 0.2704], ["O", 0.8501, 0.5903, 0.4171], ["Al", 0.8842, 0.7117, 0.5159], ["Al", 0.7077, 0.5203, 0.3496], ["Lu", 0.8719, 0.9069, 0.0249], ["Al", 0.5151, 0.7364, 0.5446], ["Al", 0.2389, 0.5791, 0.8426], ["Al", 0.0903, 0.3414, 0.7319], ["O", 0.1807, 0.7001, 0.3801], ["O", 0.9089, 0.0035, 0.714], ["O", 0.2236, 0.0814, 0.9804], ["Lu", 0.5879, 0.3432, 0.8428], ["Al", 0.4441, 0.9825, 0.5019], ["O", 0.9693, 0.2175, 0.65], ["O", 0.6823, 0.4397, 0.4809], ["Lu", 0.0467, 0.6986, 0.9997], ["O", 0.7989, 0.0758, 0.4468], ["O", 0.7829, 0.4476, 0.2245], ["O", 0.9019, 0.8323, 0.4277], ["O", 0.2871, 0.817, 0.9427], ["Al", 0.4488, 0.6048, 0.7172], ["Lu", 0.0257, 0.831, 0.2859], ["O", 0.0136, 0.4434, 0.6586], ["O", 0.6541, 0.7873, 0.4832], ["O", 0.9382, 0.534, 0.0029], ["Lu", 0.7688, 0.9363, 0.558], ["O", 0.6662, 0.0799, 0.8119], ["O", 0.1727, 0.7632, 0.1544], ["Lu", 0.3269, 0.8283, 0.3177], ["Lu", 0.7869, 0.5996, 0.0904], ["O", 0.6769, 0.6506, 0.2563], ["O", 0.5764, 0.4408, 0.017], ["O", 0.942, 0.0931, 0.9775], ["O", 0.6984, 0.9796, 0.0408], ["O", 0.0894, 0.5064, 0.2012]]}, "run_times": ["r²SCAN and HSE06 on the channel's crystal in our DFT code (8 atoms): 52 s on 16 vCPUs (AMD EPYC).", "melt, quench and vibrations of the glass with PET-MAD, 6 runs (110 atoms): 2,992 to 3,443 s each on 4 vCPUs (AMD EPYC).", "r²SCAN relaxation of the glass in our DFT code, 6 runs (110 atoms): 153 to 963 s each on 16 vCPUs (AMD EPYC, Intel Xeon).", "levels of the glass in our DFT code, once with HSE06 and twice with dielectric-dependent PBE0, 6 runs (110 atoms): 305 to 1,086 s each on 16 vCPUs (AMD EPYC, Intel Xeon).", "melt and quench of the insulator on the channel with PET-MAD, 10 runs (265 atoms): 552 to 3,161 s each on 16 vCPUs (AMD EPYC, Intel Xeon).", "r²SCAN relaxation of the stack in our DFT code, 10 runs (265 atoms): 304 to 1,078 s each on 16 vCPUs (AMD EPYC, Intel Xeon)."]}